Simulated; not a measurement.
{"formula": "Sr2CaSbO6", "space_group": "P2_1/c", "property": "plasma frequency and Fermi velocity", "method": {"name": "r²SCAN", "program": "The DFT code and BoltzTraP2 26.3.1", "known_error": "In our tests on 28 metals, its plasma frequencies missed the measured ones by 13% in the median and were mostly too high, most of all in the magnets Fe and FeSn, at 1.7 and 2.6 times the measured."}, "notes": ["BoltzTraP2 interpolated the bands from 534 irreducible k-points. The sums over the Fermi surface are at 300 K, without spin–orbit coupling. The plasma frequency is Drude's, unscreened. All electrons are taken to have one mean free path λ, which isn't calculated. Correlations that make electrons heavier are left out.", "These are the figures of the magnetic order that is given, and can change much with that order.", "The remaining notes are on the crystal's structure and ground state.", "r²SCAN can give a metal moments that are too large, or that the real one lacks, and can choose the wrong order."], "caution": "The crystal's structure or ground state is in some doubt; see the notes after the results.", "values": {"plasma_frequency_eV": 0.62, "rms_fermi_velocity_1e5_m_per_s": 0.76, "resistivity_times_mean_free_path_1e-16_ohm_m2": 105, "lowest_plasma_frequency_eV": 0.48, "highest_plasma_frequency_eV": 0.73, "resistivity_times_mean_free_path_along_best_axis_1e-16_ohm_m2": 79.7, "resistivity_times_mean_free_path_along_worst_axis_1e-16_ohm_m2": 157, "spin_polarisation_of_current_percent": -100}, "structure": {"cell": {"a": 5.819, "b": 5.956, "c": 10.132, "beta": 125.3}, "sites": [["Sr", "4e", 0.2603, 0.0445, 0.7474], ["Ca", "2a", 0, 0, 0], ["Sb", "2d", 0.5, 0, 0.5], ["O", "4e", 0.1824, 0.0303, 0.2693], ["O", "4e", 0.2696, 0.6934, 0.0407], ["O", "4e", 0.3607, 0.2321, 0.0503]], "relaxed_in": "r²SCAN", "starting_structure": "a calculated one from the Materials Project"}, "ground_state": {"method": "r²SCAN", "program": "dft", "energy_above_hull_meV_per_atom": 45, "magnetic_order": "ferromagnetic"}, "notes_on_the_results": {"notes": ["The plasma frequency is 0.73 eV along b, 0.61 at 23° from the normal to the bc plane and 0.48 at 4° from [10−1], with a root mean square of 0.62.", "The resistivity times λ is 79.7 × 10⁻¹⁶ Ω m² along b, 103 at 23° from the normal to the bc plane and 157 at 4° from [10−1], with a harmonic mean of 105.", "The mean plasma frequency is 0.01 eV for the majority spin and 0.62 eV for the minority spin, which add in squares. In these sums the two spins have 0.00 and 0.37 states per eV and atom. With one relaxation time, the current's spin polarisation is 100%, in favour of the minority spin.", "The remaining notes are on the crystal's structure and ground state.", "The crystal's carriers and moments are those of holes in its anions' p bands. A functional without exact exchange spreads such holes too far, and so can a hybrid on the same symmetric structure. A real crystal would probably trap them, on single anions or in bonds between two, and not be a magnetic metal."]}, "run_times": {"this_property": ["r²SCAN single point with band energies, 5 runs (20 atoms, 300 k-points, spin-polarised): from 31 s (bands at 78 k-points) to 63 s (bands at 534 k-points) on 16 vCPUs (AMD EPYC), summing to 4.5 min.", "BoltzTraP2, band interpolation and Boltzmann transport, 3 runs (20 atoms): from 3 s (13 bands, 78 irreducible k-points) to 5 s (14 bands, 534 irreducible k-points) on 4 vCPUs (AMD EPYC), summing to 12 s.", "Together these used 72 vCPU-minutes."]}}